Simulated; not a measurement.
{"fragment": "MoF5", "formula": "MoF5", "face": "Mo(111)", "about": "Part of a network of reactions for the thermal atomic layer deposition of Mo on itself. The slab was cut from the crystal at rev-vdW-DF2's lattice (a = 3.149 Å), and is 9.7 Å thick, with its lowest 50% of atoms held. In rev-vdW-DF2 its surface energy is 8% above that of the lowest face that was tried, (110). In rev-vdW-DF2's tests of this slab with Cl, CO and an adatom, a finer k-mesh than the energies' moved an energy of adsorption by up to 0.03 eV (1.5%), a wider cell (where the site was the same) by 0.010 eV (0.6%), and more held layers by 0.06 eV (3.7%), where the percentages are of those energies' mean size.", "method": "Plane-wave PAW DFT. rev-vdW-DF2 made the structures and vibrations, from starts that learned potentials proposed, and r²SCAN+rVV10, optB88-vdW and RPBE are single points on those structures. optB88-vdW is close kin to rev-vdW-DF2, so their agreement shows little, and RPBE has no dispersion, so it binds large fragments too weakly. A star marks what is adsorbed. Each fragment is alone in its cell on a clean face, where a film that grows is crowded and rough. Energies are electronic, with no zero-point energy unless they say so. The slab is Mo84, with its lowest 42 atoms held, in a cell of 1.20 nm² by 25 Å, with a dipole correction. Its k-mesh is 2×2 shifted for structures and 3×3 shifted for energies, which are extrapolated from a Gaussian smearing of 0.2 eV. Each energy had a search for lower electronic states. rev-vdW-DF2's also tested for a magnet, and the other methods have spin only where it found one. Free molecules and solids were relaxed in rev-vdW-DF2 too, in cells and meshes of their own, and each method has one cutoff for them and the slab. Atoms count as bonded within 1.22 times the sum of their covalent radii plus 0.1 Å, and hollows of different stacking aren't told apart. Wavenumbers are with the slab held still, so by the reduced mass the stretch of a bond to one of its atoms is too low, by up to about half where that atom is much the lighter.", "search": "The learned potential PET-MAD relaxed 112 starts, which were made by bringing the free molecule down onto the face, and as that could put its centre on the slab, 72 more that were docked. It then tried 96 changes to the lowest. Another learned potential relaxed 144 more starts. DFT relaxed 5 of the proposed structures.", "known_errors": ["Against 9 binding energies of H, O and small molecules on Ru, Rh and Ir, derived from measurements, the mean absolute error was 0.33 eV (29% of the mean size) in rev-vdW-DF2, 0.49 (43%) in r²SCAN+rVV10, 0.33 (29%) in optB88-vdW and 0.29 (25%) in RPBE. In rev-vdW-DF2, all of them were too strong. RPBE's error is mostly that of NH₃ and two alkanes, which it binds too weakly or not at all. In rev-vdW-DF2, 7 differences between them of over 0.2 eV (0.61 on average) were 25% off, and 100% had the right sign. So rev-vdW-DF2 missed our pass mark (0.2 eV and 25%, with differences under 50% off and 85% right in sign). Trends between faces are barely tested. No measured case had a halogen, a precursor or a large ligand, or was on Mo or a compound.", "In all 26 whole reactions that were checked against tabulated enthalpies (of metal halides, carbonyls and RuO₄), all four methods put the way from the gaseous precursor to the film too far uphill, by a mean 1.6 to 1.9 eV a molecule (47% to 57% of the mean size). Their spread doesn't show this error, and how it's shared among the steps is unknown.", "A random 75 early fragments were searched again, about three times as hard and from another seed. In rev-vdW-DF2 that found a state over 0.1 eV lower (3% of a mean formation energy) in 6 of them, by at most 0.8 eV. The larger ones among them had had about 50 to 65 starts on PET-MAD, where later ones have 112."], "first_starts_that_became_something_else_on_PET-MAD": {"MoF4* + F*": 47, "MoF3* + 2 F*": 8}, "adsorption_energy_eV": {"reaction": "MoF5(g) → MoF5*", "unpaired_electrons_in_the_gas": 1, "rev-vdW-DF2": -4.95, "r²SCAN+rVV10": -5.63, "optB88-vdW": -5.0, "RPBE": -3.46, "range": "2.17 eV, 46% of their mean size (0.68 eV without RPBE)", "signs": "agree"}, "formation_energy_eV": {"reaction": "Mo(solid) + 5 HF(g) → MoF5* + 2.5 H2(g)", "rev-vdW-DF2": -5.57, "r²SCAN+rVV10": -6.48, "optB88-vdW": -6.03, "RPBE": -4.13, "range": "2.35 eV, 42% of their mean size (0.91 eV without RPBE)", "signs": "agree"}, "desorption": {"about": "Whole, by detailed balance with an ideal gas, assuming that every collision sticks with no barrier, on 15 sites a nm². It may react sooner. The adsorbate's atoms vibrate harmonically on a rigid slab, with imaginary modes and those under 50 cm⁻¹ raised to that, which understates the entropy of what is loosely bound.", "°C": [200, 300, 400], "rev-vdW-DF2_zero_point_change_on_adsorbing_eV": 0.02, "free_energy_of_adsorption_at_10_Pa_eV": {"rev-vdW-DF2": [-3.45, -3.15, -2.85], "r²SCAN+rVV10": [-4.13, -3.83, -3.53], "optB88-vdW": [-3.5, -3.2, -2.9], "RPBE": [-1.97, -1.66, -1.37]}, "log10_rate_constant_per_s": {"rev-vdW-DF2": [-33.0, -24.0, -17.7], "r²SCAN+rVV10": [-40.2, -29.9, -22.7], "optB88-vdW": [-33.5, -24.4, -18.0], "RPBE": [-17.2, -10.9, -6.5], "range": [23.0, 19.0, 16.2], "range_without_RPBE": [7.2, 5.9, 5.0]}}, "in_rev-vdW-DF2": {"bonded": "Mo to 7 Mo; F to 2 Mo (×2); F to 1 Mo (×2)", "bonds_to_the_slab_Å": {"Mo1–Mo(s)": [2.7, 2.89, 3.01, 3.02, 3.18, 3.18, 3.42], "F2–Mo(s)": [2.21, 2.26], "F3–Mo(s)": [2.21, 2.26], "F4–Mo(s)": [2.04], "F6–Mo(s)": [2.04]}, "own_bonds_Å": {"Mo1–F2": 2.18, "Mo1–F3": 2.18, "Mo1–F4": 2.09, "Mo1–F5": 1.9, "Mo1–F6": 2.09}, "bader_charge_e": -1.85, "bader_charges_e": {"Mo1": 1.46, "F2": -0.7, "F3": -0.7, "F4": -0.67, "F5": -0.58, "F6": -0.67}, "work_function_eV": {"clean": 4.27, "with_it": 5.15}, "d_band_centre_of_the_bonded_atoms_when_clean_eV": -0.17, "largest_move_of_a_slab_atom_Å": 0.16, "wavenumbers_cm-1": "69 75 130 138 154 174 189 209 214 302 305 345 355 382 383 440 446 595", "poses_and_their_eV_above_it_on_the_structures_mesh": [["Mo to 7 Mo; F to 2 Mo (×2); F to 1 Mo (×2)", 0.0], ["Mo to 7 Mo; F to 1 Mo (×2); F to 2 Mo (×2)", 0.15], ["Mo to 7 Mo; F to 1 Mo (×2); F to 2 Mo (×2)", 0.17]], "structure_Å": "Mo1 0.00 0.00 1.34; F2 1.16 -1.84 1.41; F3 1.76 1.28 1.41; F4 -1.48 -1.33 1.99; F5 0.49 -0.10 3.17; F6 -0.88 1.78 2.00; Mo(s) -0.19 0.03 -1.54; Mo(s) 1.48 2.00 -0.65; Mo(s) -2.69 0.52 -0.71; Mo(s) 0.62 -2.41 -0.65; Mo(s) -1.99 -1.91 0.11; Mo(s) -1.14 2.51 0.11; Mo(s) 2.35 -0.46 0.09"}, "doubts": ["Some of these results are doubtful; see the notes after them."], "notes_on_the_results": {"doubts": ["In DFT 2 of its 5 starts didn't stay whole, and the lowest of those became MoF3* + 2 F*, so this minimum may be a high and short-lived one, whose energy is no guide to how strongly the face binds it."]}, "run_times": ["a search for a fragment's poses with the learned potential PET-MAD (90 atoms): 711 s on 16 vCPUs (Intel Xeon).", "relaxations with a learned potential, and not DFT (90 atoms): 38 s on one shared H100.", "rev-vdW-DF2 relaxation of a slab, 6 runs (84 to 90 atoms): 71 to 478 s each on 16 vCPUs (AMD EPYC, Intel Xeon).", "rev-vdW-DF2 single point on a slab, with a search for lower electronic states, 3 runs (84 to 90 atoms): 55 to 929 s each on 16 vCPUs (AMD EPYC, Intel Xeon).", "r²SCAN+rVV10 single point on a slab, with a search for lower electronic states, 2 runs (84 to 90 atoms): 183 to 775 s each on 16 vCPUs (AMD EPYC, Intel Xeon).", "optB88-vdW single point on a slab, with a search for lower electronic states, 2 runs (84 to 90 atoms): 81 to 200 s each on 16 vCPUs (Intel Xeon).", "RPBE single point on a slab, with a search for lower electronic states, 2 runs (84 to 90 atoms): 80 to 168 s each on 16 vCPUs (AMD EPYC, Intel Xeon).", "rev-vdW-DF2 force constants of an adsorbate by finite differences in the DFT code (90 atoms): 2,077 s on 16 vCPUs (Intel Xeon)."]}